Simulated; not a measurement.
{"formula": "SrAg2GeS4", "space_group": "I222", "property": "quasiparticle band gap", "method": {"name": "G₀W₀ from r²SCAN with the DFT code's correction for the incomplete basis, without phonons or spin–orbit coupling, but for the values that name the coupling", "program": "The DFT code, with the basis correction from", "known_error": "In our tests on 29 compounds of Ag, G₀W₀ from r²SCAN with the basis correction and the self-energy's diagonal alone missed 16 measured band gaps by 0.2 eV on average (by 7% in the median) and by 0.4 at worst, and was too wide in 4 and too narrow in 12. It lay from 0.27 eV below to 0.70 eV above the 13 measured optical gaps, which excitons can lower, and differed from them by 9% in the median. Spin–orbit coupling was included in those tests."}, "notes": ["For the gap with spin–orbit coupling, each band edge is moved as the coupling moves it in r²SCAN.", "Coordinates of k are in the reciprocal axes of the conventional cell."], "values": {"band_gap_eV": 1.74, "gap_type": "indirect", "valence_top_at": "zone-boundary point k = (0, 0, 1)", "conduction_bottom_at": "Γ", "least_direct_gap_eV": 2.17, "least_direct_gap_at": "zone-boundary point k = (0, 0, 1)", "numerical_error_eV": 0.25, "quasiparticle_weight_at_valence_top": 0.77, "quasiparticle_weight_at_conduction_bottom": 0.8, "gap_between_the_same_states_in_r²SCAN_eV": 0.85, "gap_between_the_same_states_with_bare_exchange_eV": 7.3, "band_gap_with_spin_orbit_eV": 1.74, "least_direct_gap_with_spin_orbit_eV": 2.17}, "measured": ["Measured on Ag2SrGeS4 (tetragonal): band gap 1.73 eV.", "Measured on Ag2SrGeS4 (tetragonal Ag2BaGeS4 type, I-42m): band gap 1.73 eV (powder, diffuse reflectance)."], "structure": {"cell": {"a": 6.799, "b": 6.93, "c": 7.682}, "sites": [["Ag", "4i", 0, 0, 0.3013], ["Sr", "2b", 0.5, 0, 0], ["Ge", "2d", 0, 0.5, 0], ["S", "8k", 0.189, 0.3126, 0.8355]], "relaxed_in": "r²SCAN", "starting_structure": "a calculated one, made by putting other elements into a structure from the Materials Project or the Crystallography Open Database and relaxing it with the learned potential PET-OMat"}, "ground_state": {"method": "r²SCAN", "program": "dft", "energy_above_hull_meV_per_atom": 0, "band_gap_eV": 0.85, "magnetic_order": "none"}, "notes_on_the_results": {"notes": ["On 64 k-points, with the screening and the empty bands cut off at 100 eV, G₀W₀'s gap is an unconverged 1.40 eV between the final edge states. Extrapolating the mesh, from 32 and 64 points, changes that by −0.01 eV. The DFT code's own correction for the incomplete basis, taken from two further runs on that finer mesh, one without it and one with it and with the program's own choice of bands and screening cutoff, changes it by +0.35 eV. The numerical error is about ±0.25 eV, mostly from the basis. The basis's share of that error isn't measured for this crystal, but is taken as 40% of the correction, and at least 0.25 eV.", "The compact d levels of Ag converge very slowly with the basis in GW, so where they form a band edge, the gap rests on the DFT code's correction for that basis, and may be off by a few tenths of an eV.", "Spin–orbit coupling changes r²SCAN's gap by under 0.02 eV.", "As is usual, this G₀W₀ takes only the self-energy's diagonal, and linearises the quasiparticle equation. The weights Z are from the runs without the basis correction.", "The DFT code gives the quasiparticle levels and their correction for the basis, and our own scripts extrapolate them in k-points and interpolate them onto a denser mesh of k-points."]}, "run_times": {"this_property": ["G₀W₀@r²SCAN quasiparticle energies with their ground state (8 atoms, 32 k-points, 454 bands, 100 eV screening cutoff): 37 s on 4 vCPUs (Intel Xeon).", "G₀W₀@r²SCAN quasiparticle energies with their ground state (8 atoms, 4×4×4 k-mesh, 454 bands, 100 eV screening cutoff): 32 s on 16 vCPUs (Intel Xeon).", "r²SCAN single point with band energies (8 atoms, 5×5×5 k-mesh, bands at 14 k-points): 14 s on 4 vCPUs (Intel Xeon).", "G₀W₀@r²SCAN quasiparticle energies without the basis correction, with their ground state (8 atoms, 4×4×4 k-mesh, 454 bands, 100 eV screening cutoff): 2.7 min on 4 vCPUs (Intel Xeon).", "G₀W₀@r²SCAN quasiparticle energies with the basis correction, with their ground state (8 atoms, 4×4×4 k-mesh, 278 bands, 100 eV screening cutoff): 3.1 min on 4 vCPUs (Intel Xeon).", "r²SCAN+SOC single point with band energies (8 atoms, 96 k-points, with a search for the band edges over many further k-points): 17 s on 16 vCPUs (AMD EPYC).", "Together these used 39 vCPU-minutes."]}}